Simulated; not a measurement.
{"formula": "ScMgZrRu", "space_group": "P4mm", "property": "plasma frequency and Fermi velocity", "method": {"name": "r²SCAN", "program": "The DFT code and BoltzTraP2 26.3.1", "known_error": "In our tests on 28 metals, its plasma frequencies missed the measured ones by 13% in the median and were mostly too high, most of all in the magnets Fe and FeSn, at 1.7 and 2.6 times the measured."}, "notes": ["BoltzTraP2 interpolated the bands from 330 irreducible k-points. The sums over the Fermi surface are at 300 K, without spin–orbit coupling. The plasma frequency is Drude's, unscreened. All electrons are taken to have one mean free path λ, which isn't calculated. Correlations that make electrons heavier are left out.", "These are the figures of the magnetic order that is given, and can change much with that order.", "The remaining notes are on the crystal's structure and ground state.", "r²SCAN can give a metal moments that are too large, or that the real one lacks, and can choose the wrong order."], "caution": "The crystal's structure or ground state is in some doubt; see the notes after the results.", "values": {"plasma_frequency_eV": 2.11, "rms_fermi_velocity_1e5_m_per_s": 2.86, "resistivity_times_mean_free_path_1e-16_ohm_m2": 35.7, "lowest_plasma_frequency_eV": 1.81, "highest_plasma_frequency_eV": 2.24, "resistivity_times_mean_free_path_along_best_axis_1e-16_ohm_m2": 33.6, "resistivity_times_mean_free_path_along_worst_axis_1e-16_ohm_m2": 40.8}, "structure": {"cell": {"a": 3.257, "c": 7.532}, "sites": [["Sc", "1a", 0, 0, 0], ["Mg", "1b", 0.5, 0.5, 0.2939], ["Zr", "1a", 0, 0, 0.5819], ["Ru", "1b", 0.5, 0.5, 0.7922]], "relaxed_in": "r²SCAN", "starting_structure": "a calculated one from the Alexandria database"}, "ground_state": {"method": "r²SCAN", "program": "dft", "energy_above_hull_meV_per_atom": 58, "magnetic_order": "antiferromagnetic", "kind_of_order_is_decided_in_this_method": false}, "notes_on_the_results": {"notes": ["The plasma frequency is 2.24 eV in the ab plane and 1.81 along c, with a root mean square of 2.11. On their own k-mesh, these sums have 0.42 states per eV and atom at the Fermi level.", "The resistivity times λ is 33.6 × 10⁻¹⁶ Ω m² in the ab plane and 40.8 along c, with a harmonic mean of 35.7.", "The remaining notes are on the crystal's structure and ground state.", "The magnetic order is undecided, since the lowest states are too close to rank with confidence."]}, "run_times": {"this_property": ["r²SCAN single point with band energies, 5 runs (8 atoms, 1,350 k-points, spin-polarised): from 20 s (bands at 63 k-points) to 48 s (bands at 320 k-points) on 16 vCPUs (AMD EPYC), summing to 2.6 min.", "BoltzTraP2, band interpolation and Boltzmann transport, 3 runs (8 atoms, 12 bands): from 4 s (63 irreducible k-points) to 6 s (128 irreducible k-points) on 4 vCPUs (AMD EPYC), summing to 15 s.", "Together these used 43 vCPU-minutes."]}}